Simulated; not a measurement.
{"formula": "PbAc2Br8", "space_group": "C2/m", "property": "band gap", "method": {"name": "HSE06, without phonons or spin–orbit coupling, but for the values that name the coupling", "program": "dft", "known_error": "In our tests on ten halides of Tl or Pb, HSE06 without spin–orbit coupling missed the measured gap by 0.3 eV on average, either way."}, "notes": ["HSE06's band edges were sought on its k-mesh, at points where the ground state's bands lie at or near their edges, and where its own levels pointed to a narrower gap. So a place that symmetry doesn't fix is usually taken from those bands, and is only rough.", "The change that spin–orbit coupling makes to the gap is from HSE06 made self-consistent with it.", "In our tests on five halides of Tl or Pb, HSE06's gap with the coupling was 0.4 to 1.0 eV narrower than the measured one.", "Coordinates of k are in the reciprocal axes of the conventional cell."], "structure": {"cell": {"a": 21.584, "b": 4.477, "c": 7.769, "beta": 88.88}, "sites": [["Pb", "2a", 0, 0, 0], ["Ac", "4i", 0.3385, 0, 0.6748], ["Br", "4i", 0.1053, 0, 0.5429], ["Br", "4i", 0.1414, 0, 0.0334], ["Br", "4i", 0.2674, 0, 0.3114], ["Br", "4i", 0.4832, 0, 0.7454]], "relaxed_in": "r²SCAN+rVV10", "starting_structure": "a calculated one from the Alexandria database"}, "values": {"band_gap_eV": 3.96, "gap_type": "indirect", "valence_top_at": "near k = (0, 0.49, 0)", "conduction_bottom_at": "Γ", "least_direct_gap_eV": 4.06, "least_direct_gap_at": "zone-boundary point k = (1, 0, 0)", "band_gap_with_spin_orbit_eV": 3.44, "least_direct_gap_with_spin_orbit_eV": 3.48}, "ground_state": {"method": "r²SCAN+rVV10", "program": "dft", "energy_above_hull_meV_per_atom": 57, "band_gap_eV": 3.42, "band_gap_with_spin_orbit_eV": 2.91, "magnetic_order": "none"}, "run_times": {"this_property": ["HSE06 single point with band energies, 2 runs (11 atoms): 16 s (15 k-points, bands at 2 k-points) and 20 s (25 k-points, bands at 6 k-points) on 16 vCPUs (Intel Xeon).", "HSE06+SOC single point with band energies (11 atoms, 15 k-points, bands at 2 k-points): 7.0 min on 32 vCPUs (AMD EPYC).", "Together these used 3.9 vCPU-hours."]}}